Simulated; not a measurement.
{"series": "A film of a tetragonal (P4mm) perovskite-type crystal (001), 17 cation planes thick, ending in BO₂, at the polar bulk's lattice, between Ir(001) electrodes", "what_changes": "the film", "about": "These values are gathered from the members' own records, and the series may have further members that aren't given here. A pair of members is compared in the methods that have both. The methods disagree on it if two put it in opposite orders, each by more than any stated margin, and it's otherwise too close to tell if one is within that margin. Signs are counted likewise. A percentage is null where the mean size is within the margin. Agreement between methods doesn't show that they're right.", "quantities": [{"quantity": "the electron barrier at the top electrode, with the polarisation pointing towards it, with HSE06's band edges, in eV", "methods_and_checks": ["Each is a shorted, periodic stack at 0 K, relaxed in r²SCAN+rVV10 in VASP from one domain, with interfaces that the learned potential PET-MAD proposed. The other methods are single points on that structure. The electrodes are strained onto the film, by amounts and in cells that can differ between members. An alloy is one ordered arrangement. A stack with an electrode of pure Fe, Co or Ni has collinear spin, and any other has no spin, even if it's magnetic. A barrier is the distance from the Fermi level to the film's band edge, extrapolated to its outermost cations along the straight line of the electrostatic potential at its middle's atoms, whose slope is the field. In a polar (001) fluorite that line is fitted with a tail from each face, which falls to 31% a plane, so its field is the one that the middle would have without the faces' distortions. The values with HSE06's edges are r²SCAN+rVV10's, moved by HSE06's shift of the edge in the film's bulk, so for one bulk their changes are r²SCAN+rVV10's own. These ideal interfaces miss our marks against measured ones, which are rough, oxidised and full of defects. Our 52 barriers with HSE06's edges are a mean of 0.6 eV (28%) off, counting three that we couldn't calculate as wholly wrong, and their changes between electrodes 0.47 eV (94%), with 71% of signs right. In GaN the Fermi level always came out too near the valence band, by up to 1.2 eV. In our own tests, HSE06 in the whole stack differed from its edges alone by a mean of 0.15 eV, and by up to 0.7 (25%). An electrode twice as thick moved two stacks' barriers by up to 0.07 eV (3%), and Quantum ESPRESSO matched VASP's PBEsol barriers to a mean of 0.01 eV (under 1%). Faces of nearly the same energy can have very different barriers, and the search can miss a lower one. Between HfO₂, Hf₀.₅Zr₀.₅O₂ and ZrO₂ on one electrode, beyond the usual shift between those films, 30% of the barriers differed by over 0.25 eV (14% of their mean), and the worst by 2.5 eV, which can reverse the change on switching. So such a difference may come from the face that was found, and not from the film or electrode."]}, {"quantity": "the electron barrier at the top electrode, with the polarisation pointing towards it, in eV", "methods_and_checks": ["Each is a shorted, periodic stack at 0 K, relaxed in r²SCAN+rVV10 in VASP from one domain, with interfaces that the learned potential PET-MAD proposed. The other methods are single points on that structure. The electrodes are strained onto the film, by amounts and in cells that can differ between members. An alloy is one ordered arrangement. A stack with an electrode of pure Fe, Co or Ni has collinear spin, and any other has no spin, even if it's magnetic. A barrier is the distance from the Fermi level to the film's band edge, extrapolated to its outermost cations along the straight line of the electrostatic potential at its middle's atoms, whose slope is the field. In a polar (001) fluorite that line is fitted with a tail from each face, which falls to 31% a plane, so its field is the one that the middle would have without the faces' distortions. These ideal interfaces miss our marks against measured ones, which are rough, oxidised and full of defects. Our 52 barriers with HSE06's edges are a mean of 0.6 eV (28%) off, counting three that we couldn't calculate as wholly wrong, and their changes between electrodes 0.47 eV (94%), with 71% of signs right. In GaN the Fermi level always came out too near the valence band, by up to 1.2 eV. In our own tests, HSE06 in the whole stack differed from its edges alone by a mean of 0.15 eV, and by up to 0.7 (25%). An electrode twice as thick moved two stacks' barriers by up to 0.07 eV (3%), and Quantum ESPRESSO matched VASP's PBEsol barriers to a mean of 0.01 eV (under 1%). Faces of nearly the same energy can have very different barriers, and the search can miss a lower one. Between HfO₂, Hf₀.₅Zr₀.₅O₂ and ZrO₂ on one electrode, beyond the usual shift between those films, 30% of the barriers differed by over 0.25 eV (14% of their mean), and the worst by 2.5 eV, which can reverse the change on switching. So such a difference may come from the face that was found, and not from the film or electrode."]}, {"quantity": "the electron barrier at the top electrode, with the polarisation pointing away from it, with HSE06's band edges, in eV", "methods_and_checks": ["Each is a shorted, periodic stack at 0 K, relaxed in r²SCAN+rVV10 in VASP from one domain, with interfaces that the learned potential PET-MAD proposed. The other methods are single points on that structure. The electrodes are strained onto the film, by amounts and in cells that can differ between members. An alloy is one ordered arrangement. A stack with an electrode of pure Fe, Co or Ni has collinear spin, and any other has no spin, even if it's magnetic. A barrier is the distance from the Fermi level to the film's band edge, extrapolated to its outermost cations along the straight line of the electrostatic potential at its middle's atoms, whose slope is the field. In a polar (001) fluorite that line is fitted with a tail from each face, which falls to 31% a plane, so its field is the one that the middle would have without the faces' distortions. The values with HSE06's edges are r²SCAN+rVV10's, moved by HSE06's shift of the edge in the film's bulk, so for one bulk their changes are r²SCAN+rVV10's own. These ideal interfaces miss our marks against measured ones, which are rough, oxidised and full of defects. Our 52 barriers with HSE06's edges are a mean of 0.6 eV (28%) off, counting three that we couldn't calculate as wholly wrong, and their changes between electrodes 0.47 eV (94%), with 71% of signs right. In GaN the Fermi level always came out too near the valence band, by up to 1.2 eV. In our own tests, HSE06 in the whole stack differed from its edges alone by a mean of 0.15 eV, and by up to 0.7 (25%). An electrode twice as thick moved two stacks' barriers by up to 0.07 eV (3%), and Quantum ESPRESSO matched VASP's PBEsol barriers to a mean of 0.01 eV (under 1%). Faces of nearly the same energy can have very different barriers, and the search can miss a lower one. Between HfO₂, Hf₀.₅Zr₀.₅O₂ and ZrO₂ on one electrode, beyond the usual shift between those films, 30% of the barriers differed by over 0.25 eV (14% of their mean), and the worst by 2.5 eV, which can reverse the change on switching. So such a difference may come from the face that was found, and not from the film or electrode."], "members": [{"member": "BaTiO₃", "note": "Its cell has 16 Å², with an electrode strained by up to 3%. It has doubts on the k-mesh. "}, {"member": "KNbO₃", "note": "Its cell has 16 Å², with an electrode strained by up to 3%. It has doubts on the k-mesh. ", "HSE06's edges on r²SCAN+rVV10's line-up": 0.46}, {"member": "PbTiO₃", "note": "Its cell has 15 Å², with an electrode strained by up to 1%. It has doubts on the k-mesh. ", "HSE06's edges on r²SCAN+rVV10's line-up": 1.06}, {"member": "PbZr₀.₅Ti₀.₅O₃", "note": "Its cell has 32 Å², with an electrode strained by up to 4%. It has doubts on the k-mesh. ", "HSE06's edges on r²SCAN+rVV10's line-up": 1.47}]}, {"quantity": "the electron barrier at the top electrode, with the polarisation pointing away from it, in eV", "methods_and_checks": ["Each is a shorted, periodic stack at 0 K, relaxed in r²SCAN+rVV10 in VASP from one domain, with interfaces that the learned potential PET-MAD proposed. The other methods are single points on that structure. The electrodes are strained onto the film, by amounts and in cells that can differ between members. An alloy is one ordered arrangement. A stack with an electrode of pure Fe, Co or Ni has collinear spin, and any other has no spin, even if it's magnetic. A barrier is the distance from the Fermi level to the film's band edge, extrapolated to its outermost cations along the straight line of the electrostatic potential at its middle's atoms, whose slope is the field. In a polar (001) fluorite that line is fitted with a tail from each face, which falls to 31% a plane, so its field is the one that the middle would have without the faces' distortions. These ideal interfaces miss our marks against measured ones, which are rough, oxidised and full of defects. Our 52 barriers with HSE06's edges are a mean of 0.6 eV (28%) off, counting three that we couldn't calculate as wholly wrong, and their changes between electrodes 0.47 eV (94%), with 71% of signs right. In GaN the Fermi level always came out too near the valence band, by up to 1.2 eV. In our own tests, HSE06 in the whole stack differed from its edges alone by a mean of 0.15 eV, and by up to 0.7 (25%). An electrode twice as thick moved two stacks' barriers by up to 0.07 eV (3%), and Quantum ESPRESSO matched VASP's PBEsol barriers to a mean of 0.01 eV (under 1%). Faces of nearly the same energy can have very different barriers, and the search can miss a lower one. Between HfO₂, Hf₀.₅Zr₀.₅O₂ and ZrO₂ on one electrode, beyond the usual shift between those films, 30% of the barriers differed by over 0.25 eV (14% of their mean), and the worst by 2.5 eV, which can reverse the change on switching. So such a difference may come from the face that was found, and not from the film or electrode."], "members": [{"member": "BaTiO₃", "note": "Its cell has 16 Å², with an electrode strained by up to 3%. It has doubts on the k-mesh. ", "r²SCAN+rVV10": 0.41, "PBEsol": 0.29, "LDA": 0.28, "RPBE": 0.33, "TASK": 0.53}, {"member": "KNbO₃", "note": "Its cell has 16 Å², with an electrode strained by up to 3%. It has doubts on the k-mesh. ", "r²SCAN+rVV10": 0.24, "PBEsol": 0.14, "LDA": 0.13, "RPBE": 0.17, "TASK": 0.36}, {"member": "PbTiO₃", "note": "Its cell has 15 Å², with an electrode strained by up to 1%. It has doubts on the k-mesh. ", "r²SCAN+rVV10": 0.54, "PBEsol": 0.39, "LDA": 0.36, "RPBE": 0.43}, {"member": "PbZr₀.₅Ti₀.₅O₃", "note": "Its cell has 32 Å², with an electrode strained by up to 4%. It has doubts on the k-mesh. ", "r²SCAN+rVV10": 1.17, "PBEsol": 0.93, "LDA": 0.88, "RPBE": 0.98, "TASK": 1.44}]}, {"quantity": "the upward polarisation in the film's middle, as a share of the bulk's at the same strain, after relaxing from the upward state", "methods_and_checks": ["Each is a shorted, periodic stack at 0 K, relaxed in r²SCAN+rVV10 in VASP from one domain, with interfaces that the learned potential PET-MAD proposed. The other methods are single points on that structure. The electrodes are strained onto the film, by amounts and in cells that can differ between members. An alloy is one ordered arrangement. A stack with an electrode of pure Fe, Co or Ni has collinear spin, and any other has no spin, even if it's magnetic. The barriers' changes on switching also miss our mark. Eight are a mean of 0.7 eV (130%) from measured ones, which is worse than guessing no change. SrRuO₃'s screening length on BaTiO₃ is 2.1 and 3.4 times two measured ones. An electrode twice as thick moved two stacks' changes by 0.05 eV (14 and 10%). Faces of nearly the same energy can have very different barriers, and the search can miss a lower one. Between HfO₂, Hf₀.₅Zr₀.₅O₂ and ZrO₂ on one electrode, beyond the usual shift between those films, 30% of the barriers differed by over 0.25 eV (14% of their mean), and the worst by 2.5 eV, which can reverse the change on switching. So such a difference may come from the face that was found, and not from the film or electrode."], "members": [{"member": "BaTiO₃", "note": "Its cell has 16 Å², with an electrode strained by up to 3%. It has doubts on the k-mesh. "}, {"member": "KNbO₃", "note": "Its cell has 16 Å², with an electrode strained by up to 3%. It has doubts on the k-mesh. ", "r²SCAN+rVV10": 0.66}, {"member": "PbTiO₃", "note": "Its cell has 15 Å², with an electrode strained by up to 1%. It has doubts on the k-mesh. ", "r²SCAN+rVV10": 0.83}, {"member": "PbZr₀.₅Ti₀.₅O₃", "note": "Its cell has 32 Å², with an electrode strained by up to 4%. It has doubts on the k-mesh. ", "r²SCAN+rVV10": 0.9}]}, {"quantity": "the top electrode's electron barrier with the polarisation pointing away from it, less that with it pointing towards it, in eV", "methods_and_checks": ["Each is a shorted, periodic stack at 0 K, relaxed in r²SCAN+rVV10 in VASP from one domain, with interfaces that the learned potential PET-MAD proposed. The other methods are single points on that structure. The electrodes are strained onto the film, by amounts and in cells that can differ between members. An alloy is one ordered arrangement. A stack with an electrode of pure Fe, Co or Ni has collinear spin, and any other has no spin, even if it's magnetic. A barrier is the distance from the Fermi level to the film's band edge, extrapolated to its outermost cations along the straight line of the electrostatic potential at its middle's atoms, whose slope is the field. In a polar (001) fluorite that line is fitted with a tail from each face, which falls to 31% a plane, so its field is the one that the middle would have without the faces' distortions. A cubic electrode on a perovskite starts from one registry in both polarities, and otherwise each polarity has its own lowest interfaces. A change in their bonding can outweigh the imperfect screening, and reverse the sign. The barriers' changes on switching also miss our mark. Eight are a mean of 0.7 eV (130%) from measured ones, which is worse than guessing no change. SrRuO₃'s screening length on BaTiO₃ is 2.1 and 3.4 times two measured ones. An electrode twice as thick moved two stacks' changes by 0.05 eV (14 and 10%). Faces of nearly the same energy can have very different barriers, and the search can miss a lower one. Between HfO₂, Hf₀.₅Zr₀.₅O₂ and ZrO₂ on one electrode, beyond the usual shift between those films, 30% of the barriers differed by over 0.25 eV (14% of their mean), and the worst by 2.5 eV, which can reverse the change on switching. So such a difference may come from the face that was found, and not from the film or electrode."]}, {"quantity": "the top electrode's effective screening length, in Å", "methods_and_checks": ["Each is a shorted, periodic stack at 0 K, relaxed in r²SCAN+rVV10 in VASP from one domain, with interfaces that the learned potential PET-MAD proposed. The other methods are single points on that structure. The electrodes are strained onto the film, by amounts and in cells that can differ between members. An alloy is one ordered arrangement. A stack with an electrode of pure Fe, Co or Ni has collinear spin, and any other has no spin, even if it's magnetic. A barrier is the distance from the Fermi level to the film's band edge, extrapolated to its outermost cations along the straight line of the electrostatic potential at its middle's atoms, whose slope is the field. In a polar (001) fluorite that line is fitted with a tail from each face, which falls to 31% a plane, so its field is the one that the middle would have without the faces' distortions. The effective screening length is ε₀ times the barrier's change on switching, over the displacement field's. A cubic electrode on a perovskite starts from one registry in both polarities, and otherwise each polarity has its own lowest interfaces. A change in their bonding can outweigh the imperfect screening, and reverse the sign. The barriers' changes on switching also miss our mark. Eight are a mean of 0.7 eV (130%) from measured ones, which is worse than guessing no change. SrRuO₃'s screening length on BaTiO₃ is 2.1 and 3.4 times two measured ones. An electrode twice as thick moved two stacks' changes by 0.05 eV (14 and 10%). Faces of nearly the same energy can have very different barriers, and the search can miss a lower one. Between HfO₂, Hf₀.₅Zr₀.₅O₂ and ZrO₂ on one electrode, beyond the usual shift between those films, 30% of the barriers differed by over 0.25 eV (14% of their mean), and the worst by 2.5 eV, which can reverse the change on switching. So such a difference may come from the face that was found, and not from the film or electrode."]}, {"quantity": "the field along the polarisation, in MV/cm", "methods_and_checks": ["Each is a shorted, periodic stack at 0 K, relaxed in r²SCAN+rVV10 in VASP from one domain, with interfaces that the learned potential PET-MAD proposed. The other methods are single points on that structure. The electrodes are strained onto the film, by amounts and in cells that can differ between members. An alloy is one ordered arrangement. A stack with an electrode of pure Fe, Co or Ni has collinear spin, and any other has no spin, even if it's magnetic. A barrier is the distance from the Fermi level to the film's band edge, extrapolated to its outermost cations along the straight line of the electrostatic potential at its middle's atoms, whose slope is the field. In a polar (001) fluorite that line is fitted with a tail from each face, which falls to 31% a plane, so its field is the one that the middle would have without the faces' distortions. A cubic electrode on a perovskite starts from one registry in both polarities, and otherwise each polarity has its own lowest interfaces. A change in their bonding can outweigh the imperfect screening, and reverse the sign. The barriers' changes on switching also miss our mark. Eight are a mean of 0.7 eV (130%) from measured ones, which is worse than guessing no change. SrRuO₃'s screening length on BaTiO₃ is 2.1 and 3.4 times two measured ones. An electrode twice as thick moved two stacks' changes by 0.05 eV (14 and 10%). Faces of nearly the same energy can have very different barriers, and the search can miss a lower one. Between HfO₂, Hf₀.₅Zr₀.₅O₂ and ZrO₂ on one electrode, beyond the usual shift between those films, 30% of the barriers differed by over 0.25 eV (14% of their mean), and the worst by 2.5 eV, which can reverse the change on switching. So such a difference may come from the face that was found, and not from the film or electrode."]}]}